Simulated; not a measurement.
{"material": "amorphous Si₃N₄", "defect": "Sb in place of Si", "method": "These results are calculated by density functional theory, in the hybrid HSE06 unless a key names another functional. The film is modelled by 6 periodic cells, with no surface, which were chosen from 32 for a low energy, a wide gap and few dangling bonds. First learned NEP potentials quenched them from the melt at about 20 K/ps and a chosen density, with springs against gas molecules, and the learned PET-MAD-S 1.6 annealed those. r²SCAN then aged each by keeping whichever of over 100 local disturbances lowered it, and r²SCAN+rVV10 relaxed it to zero stress. Plain r²SCAN then relaxed its atoms once more. Each site is a random Si atom of a cell. The film only relaxes about the defect, and isn't melted or annealed with it, so an impurity that was there during growth may be bonded otherwise. Our plane-wave PAW DFT code relaxed each charge at fixed volume and spin, first in r²SCAN (500 eV) from distorted starts and from the neighbouring charges' structures, and then in HSE06 (450 eV) from the best of those, at Γ. Spin–orbit coupling and zero-point motion are left out. Charged cells have Kumagai and Oba's correction, and vertical levels that of Gake et al., both in our own code, with the film's dielectric constants from perturbation theory in r²SCAN, at Γ in one to three of its cells.", "known_error": "In our tests, mostly on vacancies, H and main-group guests in oxides and nitrides, a site's thermodynamic level in HSE06 moved by 0.05 eV in VASP at the same structures (root mean square), by 0.2 in a cell four times as large, and by 0.2 with 60% more starts, which moved a mean of six sites by 0.1. Most hardly moved, and a few by 1 eV or more. Those starts moved HSE06's vertical levels by 0.4 eV, and formation energies in both HSE06 and r²SCAN by 0.2, apart from two sites in Si₃N₄. Where we compared them, HSE06's gaps of such cells lay from about 1.5 eV under measured ones (SiO₂ and AlN) to about 1 over (Nb₂O₅), so whether a level near an edge is in a real film's gap isn't settled.", "check_against_measurements": "We found no measured level of an identified defect in an amorphous nitride. In HSE06, eleven vertical levels in amorphous oxides were 0.9 eV from measured absorption, photoemission and detrapping energies (root mean square), which misses our bar of 0.6, though an absorption also has the attraction that these leave out. The error in a change was 1.2 eV, against 2.1 for predicting none. HSE06's thermodynamic levels in two silicate glasses failed against redox potentials in melts: under 80% of pairs were in order, and changes were worse than predicting none. A melt compensates each charge and these cells don't, and the errors follow the defect's charge, by about 1 eV for each unit.", "definitions": "A level is the Fermi level at which two relaxed charges are equal in energy, whatever barrier lies between them. A vertical level keeps the atoms of its first charge, and has no attraction between electron and hole. Each method's edges are its own highest filled and lowest empty levels of the same cell with nothing added. They can be tail states, and they and the film's own traps can lie on the miscoordinated atoms that a fast quench leaves. U is the level at which a charge gains an electron less that at which it loses one. It is given only at sites where every carrier is on or beside the defect, and the spin on the Sb changes in both steps with no bond between anions made or broken, so its mean needn't be the difference of the mean levels. A carrier counts as spread if under about half of it lies in a sphere of 15 atoms' volume. So small a cell can't hold a shallow, hydrogen-like state. A state with no unpaired electron is spin-restricted. Each method has its own state of each charge, which is the lowest that it found, except that one with a spread carrier has to be 0.7 eV lower to count, and one with a carrier trapped elsewhere 0.5 eV. Charges that weren't tried can be lower, as the film itself can trap further carriers. A bond is any contact within 0.45 Å of the covalent radii's sum that no third atom bridges at over 80°. Formation energies have the Fermi level at the method's own valence edge, and exchange atoms with rhombohedral Sb and Si. They leave out what the glass itself gained, where undoing the defect shows a gain. If the Sb held all the change, its formal valence would be the charge plus 4.", "charges_tried": ["+1", "0", "−1"], "sites": 6, "levels": [{"charges": "+1/0", "above_valence_edge_in_hse06_ev": {"mean": 1.63, "standard_deviation": 0.84, "sites": 6}, "below_conduction_edge_in_hse06_ev": {"mean": 2.58, "standard_deviation": 0.98, "sites": 6}, "above_valence_edge_by_site_in_hse06_ev": [0.37, 1.47, 1.98, 2.79, 1.12, 2.07], "above_valence_edge_in_r2scan_ev": {"mean": 0.92, "standard_deviation": 0.82, "sites": 6}}, {"charges": "0/−1", "above_valence_edge_in_hse06_ev": {"mean": 1.57, "standard_deviation": 0.28, "sites": 6}, "below_conduction_edge_in_hse06_ev": {"mean": 2.64, "standard_deviation": 0.46, "sites": 6}, "above_valence_edge_by_site_in_hse06_ev": [1.09, 1.59, 1.48, 1.76, 1.6, 1.92], "above_valence_edge_in_r2scan_ev": {"mean": 0.95, "standard_deviation": 0.26, "sites": 6}}, {"charges": "+1/−1", "above_valence_edge_in_hse06_ev": {"mean": 1.6, "standard_deviation": 0.54, "sites": 6}, "below_conduction_edge_in_hse06_ev": {"mean": 2.61, "standard_deviation": 0.69, "sites": 6}, "above_valence_edge_by_site_in_hse06_ev": [0.73, 1.53, 1.73, 2.28, 1.36, 1.99], "above_valence_edge_in_r2scan_ev": {"mean": 0.94, "standard_deviation": 0.51, "sites": 6}}], "vertical_levels": [{"from_charge": "+1", "to_charge": "0", "above_valence_edge_in_hse06_ev": {"mean": 2.79, "standard_deviation": 0.89, "sites": 5}, "below_conduction_edge_in_hse06_ev": {"mean": 1.43, "standard_deviation": 1.04, "sites": 5}, "above_valence_edge_by_site_in_hse06_ev": [1.45, 2.91, 3.71, null, 2.46, 3.43], "notes_on_hse06": ["At 1 of the 6 sites there is no value, as a carrier lay away from the defect, the orbital nearest the gap wasn't the defect's, the changed state wasn't found on it, or a calculation failed. The mean leaves such sites out."]}, {"from_charge": "0", "to_charge": "+1", "above_valence_edge_in_hse06_ev": {"mean": 0.5, "standard_deviation": 0.38, "sites": 5}, "below_conduction_edge_in_hse06_ev": {"mean": 3.66, "standard_deviation": 0.49, "sites": 5}, "above_valence_edge_by_site_in_hse06_ev": [null, 0.33, 0.41, 1.04, 0.03, 0.7], "notes_on_hse06": ["At 1 of the 6 sites there is no value, as a carrier lay away from the defect, the orbital nearest the gap wasn't the defect's, the changed state wasn't found on it, or a calculation failed. The mean leaves such sites out."]}, {"from_charge": "0", "to_charge": "−1", "above_valence_edge_in_hse06_ev": {"mean": 2.93, "standard_deviation": 0.66, "sites": 6}, "below_conduction_edge_in_hse06_ev": {"mean": 1.28, "standard_deviation": 0.8, "sites": 6}, "above_valence_edge_by_site_in_hse06_ev": [1.89, 2.83, 3.07, 3.88, 2.66, 3.25]}, {"from_charge": "−1", "to_charge": "0", "above_valence_edge_in_hse06_ev": {"mean": 0.57, "standard_deviation": 0.14, "sites": 4}, "below_conduction_edge_in_hse06_ev": {"mean": 3.67, "standard_deviation": 0.41, "sites": 4}, "above_valence_edge_by_site_in_hse06_ev": [0.4, 0.5, null, null, 0.68, 0.69], "notes_on_hse06": ["At 2 of the 6 sites there is no value, as a carrier lay away from the defect, the orbital nearest the gap wasn't the defect's, the changed state wasn't found on it, or a calculation failed. The mean leaves such sites out."]}], "u_by_charge_in_hse06_ev": {"0": {"mean": -0.06, "standard_deviation": 0.64, "sites": 6}}, "states_in_hse06": [{"charge": "+1", "sites_where_it_is_the_lowest_of_the_charges_tried_somewhere_in_the_gap": 6, "sites_by_unpaired_electrons": {"0": 6}, "bonds_of_the_added_Sb": {"N": {"mean_number": 4.0, "mean_length_angstrom": 1.95}}, "formation_energy_in_r2scan_ev": {"mean": 4.46, "standard_deviation": 0.58, "sites": 6}}, {"charge": "0", "sites_by_where_its_carriers_lie": {"on or beside the defect": 6}, "sites_where_it_is_the_lowest_of_the_charges_tried_somewhere_in_the_gap": 3, "sites_by_unpaired_electrons": {"1": 6}, "sites_by_element_with_most_spin": {"Sb": 6}, "spin_on_the_added_Sb_where_the_state_has_unpaired_electrons": {"mean": 0.36, "standard_deviation": 0.04, "sites": 6}, "bonds_of_the_added_Sb": {"N": {"mean_number": 4.0, "mean_length_angstrom": 2.04}}, "formation_energy_in_r2scan_ev": {"mean": 5.38, "standard_deviation": 0.85, "sites": 6}}, {"charge": "−1", "sites_by_where_its_carriers_lie": {"on or beside the defect": 6}, "sites_where_it_is_the_lowest_of_the_charges_tried_somewhere_in_the_gap": 6, "sites_by_unpaired_electrons": {"0": 6}, "bonds_of_the_added_Sb": {"N": {"mean_number": 3.7, "mean_length_angstrom": 2.11}}, "formation_energy_in_r2scan_ev": {"mean": 6.33, "standard_deviation": 0.99, "sites": 6}}], "film": {"cells": 6, "atoms_in_a_cell": {"N": 64, "Si": 48}, "atoms_of_all_its_cells_by_number_of_bonds_in_r2scan": {"N": {"2": 9, "3": 355, "4": 20}, "Si": {"4": 277, "5": 11}}, "density_in_r2scan_rvv10_g_per_cm3": 3.07, "static_dielectric_constant_in_r2scan": 8.51, "electronic_dielectric_constant_in_r2scan": 4.21, "gap_in_hse06_ev": 4.21, "gap_in_r2scan_ev": 3.29, "cells_found_to_trap_one_hole_stably_with_nothing_added_in_hse06": "6 of 6", "level_of_that_hole_above_valence_edge_in_hse06_ev": {"mean": 0.37, "standard_deviation": 0.08, "sites": 6}, "cells_found_to_trap_one_electron_stably_with_nothing_added_in_hse06": "6 of 6", "level_of_that_electron_above_valence_edge_in_hse06_ev": {"mean": 3.05, "standard_deviation": 0.23, "sites": 6}}, "run_times": ["a batch of r²SCAN relaxations in our DFT code, 76 runs (112 atoms): 10 to 432 s each on 16 vCPUs (AMD EPYC, Intel Xeon).", "a batch of HSE06 relaxations in our DFT code, 30 runs (112 atoms): 22 to 146 s each on 16 vCPUs (AMD EPYC).", "a batch of HSE06 single points in our DFT code, 6 runs (112 atoms): 50 to 161 s each on 16 vCPUs (AMD EPYC)."]}